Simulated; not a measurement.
{"formula": "BaNiCu", "space_group": "P2_1/m", "property": "one free layer's structure and bands, and the energy to peel it off the crystal", "method": {"name": "r²SCAN+rVV10", "program": "dft", "known_error": "Layers with moments or a Hubbard U are all but untested against measurement, and in our tests of r²SCAN+rVV10 on others its exfoliation energies lay within the wide scatter of measurements for three crystals and 35% under the one measurement for a fourth, and of gapless layers only graphene has been compared, whose work function it put 0.3 eV too low."}, "notes": ["The layer's values leave out spin–orbit coupling.", "The free layer keeps the order of spins that it has within the crystal, though the crystal as a whole is antiferromagnetic, and no other was tried.", "r²SCAN can give a metal moments that the real one lacks, so the layer's may be false, and so may the bands that it has with them.", "The layer was relaxed with about 14 Å of vacuum between its images, keeping its symmetry, and wasn't tested for distortions or unstable vibrations. Its cell is converged to about 0.3% by its stress, with any steps made between relaxations in fixed cells.", "The space group and the ground state are the bulk crystal's, as are the sizes of the errors in the later notes, though their warnings about the method hold for the layer too."], "caution": "Some of these results are doubtful; see the notes after them.", "values": {"exfoliation_energy_meV_per_Å2": 35.0, "exfoliation_energy_meV_per_atom": 110, "layer_band_gap_eV": 0.0, "layer_states_at_fermi_level_per_eV_per_atom": 0.79, "layer_work_function_eV": 2.55, "layer_magnetic_order": "ferromagnetic", "layer_net_moment_μB_per_formula_unit": 0.7, "layer_thickness_between_outermost_nuclei_Å": 4.83, "layer_strain_when_freed_percent": {"least": -0.2, "greatest": 0.2}, "layer_spacing_in_the_crystal_Å": 8.94, "shortest_contact_between_layers_Å": 5.01}, "structure": {"free_layer": {"layer_group_in_its_standard_setting": "p2_1/m11", "cell": {"a": 4.099, "b": 4.615, "gamma": 90.0}, "columns": ["element", "x", "y", "height_Å", "moment_within_its_sphere_μB"], "atoms": [["Ba", 0.25, 0.7986, -2.413, -0.03], ["Ba", 0.75, 0.2013, 2.413, -0.03], ["Ni", 0.75, 0.8731, -0.043, -0.34], ["Ni", 0.25, 0.1269, 0.043, -0.34], ["Cu", 0.75, 0.3758, -0.556, -0.02], ["Cu", 0.25, 0.6242, 0.556, -0.02]], "relaxed_in": "r²SCAN+rVV10"}, "bulk_crystal": {"cell": {"a": 4.625, "b": 4.089, "c": 8.96, "beta": 93.55}, "sites": [["Ba", "2e", 0.2311, 0.25, 0.2774], ["Ni", "2e", 0.8742, 0.25, 0.9966], ["Cu", "2e", 0.3706, 0.25, 0.9434]], "relaxed_in": "r²SCAN+rVV10", "starting_structure": "a calculated one from the Alexandria database"}}, "ground_state": {"method": "r²SCAN+rVV10", "program": "dft", "energy_above_hull_meV_per_atom": 70, "magnetic_order": "antiferromagnetic"}, "notes_on_the_results": {"notes": ["Those differ slightly, which adds to the error of any difference between the runs, and can by itself fail a check.", "The shortest contact between the crystal's layers is Ba–Ba, which may be partly a chemical bond, unlike those in the van der Waals crystals of our tests.", "The remaining notes are on the crystal's structure and ground state.", "DFT often gives a metal weak moments that the real one lacks, so this one's may not be real."]}, "run_times": {"this_property": ["r²SCAN+rVV10 single point, 3 runs (12 atoms, 672 k-points, spin-polarised): 92 s to 5.5 min each on 16 vCPUs (AMD EPYC), summing to 9.6 min.", "r²SCAN+rVV10 single point, 2 runs (6 atoms, 168 k-points, spin-polarised, cell with vacuum): 74 to 76 s each on 16 vCPUs (AMD EPYC).", "r²SCAN+rVV10 relaxation in a fixed cell, 4 runs (6 atoms, 168 k-points, spin-polarised, cell with vacuum): from 92 s (3 steps) to 2.8 min (5 steps) on 16 vCPUs (AMD EPYC), summing to 8.7 min.", "r²SCAN+rVV10 single point with band energies (6 atoms, 168 k-points, bands at 183 k-points, spin-polarised, cell with vacuum): 73 s on 16 vCPUs (AMD EPYC).", "Together these used 5.9 vCPU-hours."]}}